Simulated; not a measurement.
{"formula": "Cu3P2Se8", "space_group": "P-3m1", "property": "orbital make-up of the electronic states", "method": {"name": "r²SCAN+rVV10, with Löwdin's projections of the states", "program": "our DFT code", "known_error": "In our tests on 61 crystals, our DFT code and VASP agreed within 0.05 eV on a centre and 1 point on a share nine times in ten, but another choice of orbitals often changes a share by 10 to 60% of itself, and typically moves a centre by 0.1 eV, or by 0.3 for an early metal's d and 0.7 for a metal's p."}, "notes": ["Our DFT code projects the states on free atoms' orbitals, made orthogonal by Löwdin's method, and our own script averages over energy, so counts and shares are approximate.", "A shell's centre is the mean energy of the middle 80% of its filled states, over all its element's atoms, and its marks are the means around their 10% and 90% points. Its count includes its share of the bonds, so a formally empty shell has one too.", "Energies are from the valence-band top, and states are counted down to −12 eV, or −17 for P 3p and Se 4p. A shell may have gaps between its marks, so its centre is a mean and needn't be a level. Weight in a distant band can pull a mark far out, and the centre too.", "The shares of the highest filled and the lowest empty state are means over any states that are degenerate with them. Those within 0.3 eV can differ, since a flatter band nearby can outweigh that state.", "The rest of the states lies in shells that aren't named, such as most elements' outer s, or in no orbital, as between the atoms. Most metals' empty p shells aren't projected on, so their neighbours' counts and shares take in part of that weight.", "These states are calculated without spin–orbit coupling, which would split Se 4p.", "The remaining notes are on the crystal's structure and ground state.", "r²SCAN+rVV10 can choose the wrong magnetic order, or give one to a crystal that really has none."], "caution": "The crystal's structure or ground state is in some doubt; see the notes after the results.", "structure": {"cell": {"a": 7.606, "c": 6.227}, "sites": [["Cu", "3e", 0.5, 0, 0], ["P", "2d", "1/3", "2/3", 0.3742], ["Se", "2d", "1/3", "2/3", 0.7157], ["Se", "6i", 0.1813, 0.8187, 0.2126]], "relaxed_in": "r²SCAN+rVV10", "starting_structure": "a calculated one from the Open Quantum Materials Database"}, "values": {"filled_shells": {"Cu 3d": {"electrons_per_atom": 9.6, "centre_eV": -2.91, "lower_mark_eV": -4.1, "upper_mark_eV": -1.6}, "P 3p": {"electrons_per_atom": 2.9, "centre_eV": null, "lower_mark_eV": null, "upper_mark_eV": -3.6}, "Se 4p": {"electrons_per_atom": 4.5, "centre_eV": -3.3, "lower_mark_eV": -6.5, "upper_mark_eV": -0.8}}, "shares_within_0.3_eV_of_the_valence_band_top_percent": {"Se 4p": 76, "Cu 3d": 21, "P 3p": 1, "the rest": 2}, "shares_within_0.3_eV_of_the_conduction_band_bottom_percent": {"Se 4p": 65, "Cu 3d": 30, "P 3p": 1, "the rest": 3}, "shares_of_the_highest_filled_state_percent": {"Se 4p": 80, "Cu 3d": 18, "the rest": 1}, "shares_of_the_lowest_empty_state_percent": {"Se 4p": 61, "Cu 3d": 32, "P 3p": 2, "the rest": 4}}, "ground_state": {"method": "r²SCAN+rVV10", "program": "our DFT code", "energy_above_hull_meV_per_atom": 71, "magnetic_order": "antiferromagnetic"}, "notes_on_the_results": {"notes": ["Part of P 3p lies far down, among the s bands, which pull its lower mark down to −13.9 eV, and can pull its centre too, which comes out at −7.39 eV, so neither is given as a value.", "The remaining notes are on the crystal's structure and ground state.", "The crystal's relaxation moved far from the starting structure.", "The crystal's strongest bonds, judged by their lengths, formed layers before its relaxation, and now form a three-dimensional network.", "Calculated moments can open a gap as narrow as this crystal's in one that is really a metal, as r²SCAN's do in TaSe₂, though a real gap may also be wider."]}, "run_times": {"this_property": ["Our DFT code, r²SCAN+rVV10 single point with density of states (26 atoms, 5×5×5 k-mesh, 9×9×9 k-mesh for the density of states, spin-polarised): 43 min on 16 vCPUs (Intel Xeon)."]}}